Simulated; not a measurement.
{"formula": "La3Pt2Si3", "space_group": "Cmcm", "property": "electric field gradients and quadrupole couplings", "method": {"name": "r²SCAN", "program": "dft", "known_error": "These runs use's own PAW data, which differ from the ground state's."}, "notes": ["The gradients are for atoms at rest. Vzz is the tensor's principal value of largest size. A coupling is the size of eQVzz/h, for the isotope's tabulated quadrupole moment Q (Stone, IAEA, INDC(NDS)-0833, 2021). A site's number counts its element's sites in the structure's order.", "Spin–orbit coupling is left out, which can move the gradients at and beside Pt. In our tests it moved some heavy elements' by next to nothing, and Bi's in Bi₂Se₃ by over half.", "We haven't compared a gradient at Pt with measurement, so the known error doesn't cover it."], "caution": "Some of these results are doubtful; see the notes after them.", "values": {"sites": {"La1": {"Vzz_1e21_V_per_m2": -8.21, "asymmetry": 0.05, "isotope": "139La", "quadrupole_coupling_size_MHz": 40.9, "highest_NQR_line_MHz": 8.76}, "La2": {"Vzz_1e21_V_per_m2": -8.04, "asymmetry": 0.4, "isotope": "139La", "quadrupole_coupling_size_MHz": 40.1, "highest_NQR_line_MHz": 8.44}, "Pt": {"Vzz_1e21_V_per_m2": 48.5, "asymmetry": 0.07, "Vzz_axis": "at 87° to its shortest bond (to Si)"}, "Si1": {"Vzz_1e21_V_per_m2": -1.99, "asymmetry": 0.39}, "Si2": {"Vzz_1e21_V_per_m2": 0.96, "asymmetry": 0.0}}}, "structure": {"cell": {"a": 4.285, "b": 11.17, "c": 15.609}, "sites": [["La", "4c", 0, 0.0688, 0.25], ["La", "8f", 0, 0.3548, 0.0934], ["Pt", "8f", 0, 0.359, 0.6178], ["Si", "4c", 0, 0.7757, 0.25], ["Si", "8f", 0, 0.0797, 0.0503]], "relaxed_in": "r²SCAN", "starting_structure": "a calculated one from the Alexandria database"}, "ground_state": {"method": "r²SCAN", "program": "dft", "energy_above_hull_meV_per_atom": 20, "magnetic_order": "none"}, "notes_on_the_results": {"notes": ["Among the atoms of Pt, Vzz lies along 2 different directions.", "By Löwdin's projections in the DFT code, Pt's d orbitals hold 8.95 electrons, and dxy + dx²−y² − (dxz + dyz)/2 − dz² is −0.11, with z along the axis of Vzz. These counts move charge from anions to cations, so they compare only between sites with like neighbours, and to about 0.03 electron. A positive imbalance makes Vzz more positive, but uneven p orbitals, which aren't counted, often outweigh it.", "The gradient at Pt is what is left of large parts that cancel.", "At La1, La2, Si1 and Si2, a coarser mesh of k-points may change the gradient by up to a quarter, or by 0.04 × 10²¹ V/m² where it is small."]}, "run_times": {"this_property": ["r²SCAN single point with electric field gradients (16 atoms, 576 k-points): 3.1 min on 4 vCPUs (Intel Xeon).", "r²SCAN single point with electric field gradients on a coarser k-mesh as a check (16 atoms, 288 k-points): 2.6 min on 4 vCPUs (Intel Xeon).", "r²SCAN single point (16 atoms, 288 k-points): 26 s on 16 vCPUs (AMD EPYC).", "Together these used 30 vCPU-minutes."]}}